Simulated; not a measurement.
{"material": "amorphous SiO₂/largely crystalline HfO₂ with an oxide layer of 75% Lu and 25% Sr", "family": "dipole layers between amorphous silica and largely crystalline hafnia", "design": {"dopant": "Lu", "codopant": "Sr", "share": 25}, "added_cations_1e14_per_cm2": {"Lu": 5.44, "Sr": 1.81}, "method": "Learned potentials made this structure. NEP89 quenched the two films, and PET-MAD relaxed them, and then, with every mass set to 25 u, melted the middle of the stack at 5000 K, held it at 3200 K for 4.5 ps, cooled it to 1400 K in 9 ps and then to 100 K, and relaxed it. r²SCAN at 500 eV (PAW, Γ point, dipole correction) then relaxed it for up to 12 steps, towards 0.12 eV/Å. Atoms tagged 0 stayed where the potentials put them, and those tagged 2 moved as one body. The undoped stacks' and crystalline oxides' values were calculated beforehand in the DFT code, with the same PAW files. A threshold shift is the vacuum step of a blank, which is the same stack with a layer of HfO₂, less this stack's.", "check_against_measurements": "This method missed its check: for six elements, differences between mean shifts were 0.32 V off, where 0.25 was allowed and predicting no change gives 0.44. That supports a large change's direction, and not its size. The other quantities are unchecked. No measured shift was compared for Lu. Measured with Sr alone, in other stacks: the most negative of five caps of unknown dose (Kirsch et al., Applied Physics Letters, 2008), whose shifts were 0.25 to 0.6 V in size (Sivasubramani et al., VLSI Symposium 2007).", "limits": "There is no silicon channel, gate metal or fixed charge, and the layer was put at the interface by hand. The potentials have no explicit long-range electrostatics. PET-MAD's energies favour large dipoles more than r²SCAN's do, so it probably exaggerates differences between layers. The slab's free faces can set its gap. The melt's height is fixed by an assumed volume for each oxide, which the added thickness mostly repeats.", "note": "This is one small glass. Its step scatters from glass to glass by 0.6 to 1.2 V, depending on the layer, so only the mean of many is a prediction. A state's shares are as the DFT code divides it among the atoms, and another division would give other shares.", "zero_of_the_shifts": "The blank only adds HfO₂ to HfO₂, which should shift nothing, yet its vacuum step lies 0.26 ± 0.05 V from that of the stack with no layer, for an unknown cause. So the zero of these shifts is unsure by about that much, and those from the blank were mostly more negative than the measured ones.", "threshold_shift_of_all_cells_V": {"mean": -0.418, "standard_error": 0.079, "cells": 126, "mean_from_the_stack_with_no_layer": -0.154}, "r2SCAN": {"vacuum_step_hafnia_less_silica_eV": -2.494, "slab_gap_eV": 4.049, "highest_filled_state_shares": {"Si": 0.03, "O": 0.95, "Hf": 0.0, "Lu": 0.02, "Sr": 0.0}, "lowest_empty_state_shares": {"Si": 0.0, "O": 0.4, "Hf": 0.59, "Lu": 0.0, "Sr": 0.0}, "threshold_shift_V": 0.092, "largest_force_left_eV_per_angstrom": 0.386, "dopants": {"Lu": {"effective_coordination_number": 5.39, "oxygen_bond_angstrom": 2.221, "share_of_its_oxygens_on_Si": 0.53, "share_of_its_oxygens_on_Hf": 0.66}, "Sr": {"effective_coordination_number": 6.35, "oxygen_bond_angstrom": 2.589, "share_of_its_oxygens_on_Si": 0.58, "share_of_its_oxygens_on_Hf": 0.58}}, "Si_O_Si_bridges": 39, "oxygens_on_one_Si": 18, "O_O_bonds": 0}, "structure_from_the_learned_potentials": {"cell_angstrom": [10.5, 10.5, 29.0], "elements": "Si O O O O O Si Si Si O O Si O O O O Si O Si O O Si Si O O O Si O O Si O O Si Si O Si O Si O O Si Si Si O O O O O Si O O O O O O O O O Si O O O Si O Si O Si O O O Si O Hf Hf Hf O O O O O O O O O O O O Hf Hf Hf O O Hf Hf Hf O Hf Hf O Hf Hf O O O O O Hf O O O Hf Hf O Hf O O O Hf O Hf O O O O O O O O Hf O O O O O O Hf Hf Hf O Hf O O O O O Lu Sr Lu Lu Sr O O Lu O Lu O O O O O Lu O O", "tags": "1110001011101001010110000001010001111000110010010101001010110110100101012222112221122111111211222121212111221111211122122111122222122121222111221111111111111111111", "positions_angstrom": [[6.962, 4.887, 13.133], [9.243, 5.019, 9.745], [4.051, 0.615, 9.48], [1.648, 9.165, 5.607], [3.771, 7.743, 5.229], [7.476, 1.032, 5.87], [2.338, 7.497, 14.215], [8.667, 5.42, 8.283], [4.179, 9.522, 13.137], [3.325, 8.092, 12.998], [0.076, 7.791, 17.788], [5.131, 8.196, 6.016], [9.15, 9.112, 11.755], [7.151, 5.95, 8.163], [3.136, 3.356, 7.172], [3.919, 2.779, 14.192], [9.757, 3.975, 6.261], [8.602, 1.372, 11.911], [4.71, 3.02, 7.144], [3.101, 6.133, 14.727], [1.44, 4.278, 9.404], [0.182, 9.459, 6.223], [2.316, 7.725, 5.925], [6.136, 0.165, 7.892], [9.752, 8.157, 5.886], [8.655, 4.036, 7.449], [6.038, 0.501, 6.332], [2.039, 9.883, 10.824], [9.465, 2.635, 5.456], [0.222, 4.789, 10.488], [4.958, 1.707, 6.206], [1.26, 6.576, 5.506], [10.224, 6.617, 6.071], [3.312, 0.328, 10.88], [8.336, 4.788, 17.068], [4.762, 5.871, 14.989], [6.276, 1.077, 13.059], [5.891, 5.716, 7.174], [1.317, 1.88, 8.474], [0.708, 3.971, 6.978], [5.515, 1.205, 9.099], [8.907, 4.978, 15.53], [0.189, 0.71, 8.633], [9.818, 6.382, 7.642], [3.079, 0.146, 13.708], [0.458, 9.828, 7.799], [9.933, 0.17, 5.507], [6.469, 1.433, 10.403], [9.016, 1.282, 6.223], [0.912, 7.466, 13.52], [6.062, 6.858, 6.0], [10.27, 0.474, 10.178], [9.345, 1.273, 7.844], [4.539, 5.926, 8.066], [3.543, 7.475, 9.892], [2.402, 7.455, 7.536], [0.112, 0.365, 13.032], [9.585, 5.311, 5.333], [9.714, 0.102, 11.662], [0.609, 6.282, 11.015], [4.741, 8.423, 7.587], [3.029, 1.726, 11.761], [7.02, 1.865, 11.864], [5.104, 2.772, 8.689], [2.962, 1.83, 13.389], [5.697, 9.625, 5.51], [1.774, 3.389, 8.043], [0.005, 3.751, 11.727], [5.662, 4.224, 6.575], [9.234, 6.599, 15.459], [3.788, 7.325, 8.342], [4.52, 9.994, 11.666], [4.418, 4.442, 23.331], [7.918, 9.694, 23.349], [6.167, 1.777, 22.234], [7.918, 0.662, 21.957], [3.002, 4.494, 19.217], [6.212, 1.964, 20.109], [6.169, 8.4, 23.718], [4.419, 3.188, 21.746], [7.921, 8.443, 21.764], [6.3, 9.758, 19.698], [1.308, 10.189, 18.808], [6.165, 5.589, 23.764], [6.164, 0.343, 23.77], [6.195, 7.243, 20.068], [4.61, 2.126, 17.991], [1.294, 0.022, 14.983], [4.545, 8.453, 19.646], [4.476, 3.39, 19.635], [2.664, 0.596, 16.276], [4.418, 0.661, 21.949], [9.826, 0.711, 18.442], [9.628, 5.918, 18.286], [4.417, 9.696, 23.346], [0.917, 0.662, 21.95], [0.917, 4.443, 23.337], [7.898, 3.242, 19.629], [4.42, 8.441, 21.763], [2.694, 1.013, 18.242], [7.916, 4.441, 23.335], [2.378, 8.645, 15.369], [2.668, 0.346, 23.767], [5.498, 7.166, 15.592], [0.732, 5.001, 17.804], [7.94, 1.868, 18.11], [2.669, 7.031, 22.243], [9.664, 3.15, 23.71], [9.646, 1.964, 20.047], [4.843, 4.815, 16.23], [9.119, 8.502, 16.506], [0.787, 8.465, 19.631], [9.671, 8.402, 23.72], [7.929, 8.547, 19.61], [6.048, 0.245, 16.314], [7.812, 6.09, 12.563], [7.918, 5.917, 21.951], [9.667, 1.78, 22.238], [2.645, 7.708, 20.044], [9.669, 7.033, 22.245], [2.669, 5.59, 23.764], [1.494, 2.038, 14.205], [9.598, 9.754, 19.869], [9.635, 7.176, 20.087], [2.792, 1.984, 20.064], [2.669, 3.15, 23.702], [0.913, 3.189, 21.752], [9.669, 0.345, 23.771], [2.668, 1.779, 22.233], [7.917, 3.19, 21.749], [9.406, 4.552, 19.707], [9.667, 5.59, 23.764], [0.919, 5.914, 21.95], [8.397, 8.953, 14.638], [0.918, 8.44, 21.763], [7.172, 0.054, 14.567], [0.918, 9.696, 23.345], [6.168, 7.032, 22.243], [6.166, 3.148, 23.703], [6.207, 0.73, 18.345], [6.232, 4.411, 19.109], [7.924, 7.309, 17.896], [4.419, 5.915, 21.946], [2.668, 8.402, 23.717], [6.992, 3.476, 12.264], [1.023, 3.627, 19.52], [5.886, 2.785, 15.493], [2.0, 7.816, 11.117], [9.953, 2.583, 13.403], [1.971, 3.967, 15.97], [5.302, 9.377, 14.239], [4.194, 10.062, 18.375], [9.26, 7.496, 13.062], [7.62, 4.487, 14.612], [4.427, 9.051, 16.302], [5.43, 5.271, 13.614], [10.161, 4.11, 15.016], [10.354, 10.193, 16.33], [4.587, 7.551, 17.903], [8.189, 9.82, 17.81], [6.067, 6.074, 17.671], [0.925, 2.104, 17.932], [8.318, 1.579, 14.756]]}, "structure_after_r2SCAN": {"cell_angstrom": [10.5, 10.5, 29.0], "elements": "Si O O O O O Si Si Si O O Si O O O O Si O Si O O Si Si O O O Si O O Si O O Si Si O Si O Si O O Si Si Si O O O O O Si O O O O O O O O O Si O O O Si O Si O Si O O O Si O Hf Hf Hf O O O O O O O O O O O O Hf Hf Hf O O Hf Hf Hf O Hf Hf O Hf Hf O O O O O Hf O O O Hf Hf O Hf O O O Hf O Hf O O O O O O O O Hf O O O O O O Hf Hf Hf O Hf O O O O O Lu Sr Lu Lu Sr O O Lu O Lu O O O O O Lu O O", "tags": "1110001011101001010110000001010001111000110010010101001010110110100101012222112221122111111211222121212111221111211122122111122222122121222111221111111111111111111", "positions_angstrom": [[7.353, 4.47, 12.812], [9.297, 5.009, 9.726], [4.006, 0.582, 9.253], [1.648, 9.165, 5.607], [3.771, 7.743, 5.229], [7.476, 1.032, 5.87], [2.832, 7.269, 13.989], [8.667, 5.42, 8.283], [4.551, 9.265, 12.75], [3.627, 7.882, 12.668], [0.565, 7.348, 17.345], [5.131, 8.196, 6.016], [10.01, 8.571, 11.354], [7.151, 5.95, 8.163], [3.136, 3.356, 7.172], [4.13, 2.624, 14.019], [9.757, 3.975, 6.261], [8.501, 0.438, 11.923], [4.71, 3.02, 7.144], [3.586, 5.87, 14.396], [1.466, 4.268, 9.412], [0.182, 9.459, 6.223], [2.316, 7.725, 5.925], [6.136, 0.165, 7.892], [9.752, 8.157, 5.886], [8.655, 4.036, 7.449], [6.038, 0.501, 6.332], [2.109, 9.825, 10.786], [9.465, 2.635, 5.456], [0.214, 4.594, 10.484], [4.958, 1.707, 6.206], [1.26, 6.576, 5.506], [10.224, 6.617, 6.071], [3.431, 0.186, 10.687], [8.755, 4.396, 16.726], [5.222, 5.464, 14.646], [6.326, 0.919, 12.976], [5.891, 5.716, 7.174], [1.317, 1.88, 8.474], [0.708, 3.971, 6.978], [5.492, 1.184, 9.022], [9.308, 4.575, 15.191], [0.189, 0.71, 8.633], [9.818, 6.382, 7.642], [3.536, -0.094, 13.441], [0.458, 9.828, 7.799], [9.933, 0.17, 5.507], [6.516, 1.242, 10.276], [9.016, 1.282, 6.223], [1.317, 7.461, 13.507], [6.062, 6.858, 6.0], [10.312, 0.479, 10.172], [9.345, 1.273, 7.844], [4.539, 5.926, 8.066], [3.472, 7.452, 9.88], [2.402, 7.455, 7.536], [0.289, 0.014, 12.915], [9.585, 5.311, 5.333], [10.002, -0.331, 11.529], [0.628, 5.964, 11.296], [4.741, 8.423, 7.587], [3.319, 1.586, 11.572], [7.154, 1.467, 11.719], [5.104, 2.772, 8.689], [3.29, 1.589, 13.186], [5.697, 9.625, 5.51], [1.774, 3.389, 8.043], [-0.024, 3.413, 11.559], [5.662, 4.224, 6.575], [9.64, 6.176, 15.032], [3.788, 7.325, 8.342], [4.724, 9.802, 11.27], [4.957, 3.939, 22.899], [8.457, 9.191, 22.918], [6.706, 1.274, 21.803], [8.457, 0.159, 21.525], [3.533, 4.001, 18.815], [6.75, 1.456, 19.685], [6.708, 7.897, 23.287], [4.958, 2.686, 21.315], [8.46, 7.94, 21.332], [6.797, 9.275, 19.295], [1.853, 9.708, 18.386], [6.704, 5.086, 23.332], [6.703, -0.16, 23.339], [6.729, 6.748, 19.637], [5.161, 1.636, 17.559], [1.708, -0.371, 14.641], [5.065, 7.971, 19.202], [5.0, 2.881, 19.21], [2.986, 0.44, 15.881], [4.957, 0.158, 21.517], [10.359, 0.254, 18.035], [10.131, 5.478, 17.909], [4.956, 9.193, 22.914], [1.456, 0.16, 21.518], [1.456, 3.94, 22.905], [8.427, 2.755, 19.216], [4.959, 7.938, 21.331], [3.222, 0.541, 17.816], [8.455, 3.938, 22.903], [3.035, 8.383, 15.154], [3.206, -0.157, 23.335], [6.106, 6.718, 15.144], [1.257, 4.61, 17.466], [8.475, 1.413, 17.69], [3.208, 6.529, 21.812], [10.203, 2.647, 23.278], [10.143, 1.48, 19.663], [5.285, 4.45, 15.918], [9.575, 8.092, 16.092], [1.323, 7.987, 19.174], [10.21, 7.899, 23.288], [8.444, 8.096, 19.203], [6.563, -0.262, 15.886], [8.111, 5.728, 12.259], [8.457, 5.414, 21.519], [10.206, 1.277, 21.807], [3.175, 7.222, 19.612], [10.208, 6.53, 21.813], [3.208, 5.087, 23.332], [1.785, 1.667, 13.893], [10.143, 9.268, 19.449], [10.171, 6.701, 19.666], [3.341, 1.489, 19.65], [3.208, 2.647, 23.27], [1.452, 2.687, 21.321], [10.208, -0.158, 23.339], [3.207, 1.276, 21.801], [8.456, 2.687, 21.318], [9.914, 4.079, 19.301], [10.206, 5.087, 23.333], [1.458, 5.412, 21.519], [8.838, 8.592, 14.253], [1.457, 7.937, 21.331], [7.614, -0.306, 14.086], [1.457, 9.194, 22.914], [6.707, 6.529, 21.811], [6.705, 2.645, 23.272], [6.771, 0.232, 17.918], [6.75, 3.914, 18.737], [8.437, 6.886, 17.484], [4.958, 5.412, 21.514], [3.207, 7.899, 23.285], [7.472, 3.043, 11.989], [1.539, 3.173, 19.131], [6.203, 2.342, 15.154], [1.856, 7.758, 11.048], [10.191, 2.207, 13.261], [2.452, 3.524, 15.651], [5.775, 8.964, 13.717], [4.707, 9.573, 17.914], [9.706, 6.957, 12.767], [8.054, 4.06, 14.268], [5.113, 8.529, 15.876], [5.811, 4.772, 13.284], [10.586, 3.699, 14.78], [10.801, 9.786, 16.01], [5.153, 7.057, 17.486], [8.648, 9.381, 17.448], [6.633, 5.574, 17.338], [1.396, 1.667, 17.611], [8.596, 1.275, 14.53]]}, "run_times": ["melt and quench of 2 cells with the learned potential PET-MAD, 64 runs (163 atoms): 2,035 to 5,457 s each on 4 vCPUs (AMD EPYC, Intel Xeon).", "r²SCAN relaxation, 127 runs (163 atoms): 138 to 1,285 s each on 16 vCPUs (AMD EPYC, Intel Xeon).", "HSE06 single point, 4 runs (163 atoms): 678 to 1,212 s each on 16 vCPUs (Intel Xeon)."]}